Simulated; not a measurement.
{"material": "amorphous Mg₀.₇Zr₀.₃O₁.₃ on GaN", "family": "amorphous insulators on GaN and silicon carbide", "design": {"channel": "GaN", "host": "Mg", "guest": "Zr", "share": 0.3, "nitrogen": 0}, "what": "one cell of amorphous Mg₀.₇Zr₀.₃O₁.₃", "formula": "Mg35Zr15O65", "method": "Quenched from the melt with the learned potential PET-MAD, which also gave the vibrations, and relaxed with its cell in r²SCAN (our DFT code). The gap with vibrations is from one snapshot, so its difference from the gap at rest is noisy. A gap is at Γ. It passes over one filled level for every 20 anions, and up to as many empty ones that are spread over fewer than ten atoms. The optical permittivity is from r²SCAN in VASP.", "check_against_measurements": {"summary": "Barriers for holes were compared with 18 photoemission values from three groups, mostly of simple oxides on GaN. A change of insulator within one group's values was 0.63 eV off, against 1.03 eV for predicting no change, but among the metal oxides alone it was hardly better than predicting no change. Barriers for electrons failed the same check (1.6 eV off, no better than no change), and oxynitrides, the interface's own dipole and the other properties are unchecked.", "properties": {"barrier for holes": {"bar": "missed, with an error in a change of 0.63 eV, where 0.5 was allowed and predicting no change gives 1.03", "least_change_taken_as_resolved": "0.65 eV"}}, "failed": {"barrier for electrons": "an error in a change of 1.63 eV, against a bar of 0.50 and 1.60 for predicting no change"}}, "known_limit": "Against 12 measured cases on GaN and SiC, ten of this method's conduction edges were within about 0.8 eV, as often high as low. MgO's was about 3 eV too low, and that of an oxide of Al and Ti 1.5 eV too high. So a change in the barrier for electrons between insulators was no better than predicting none.", "caveats": ["By our own rule, a cell is partly crystallised if its cations' strongest Bragg peak is over half a perfect crystal's. Glassy ones have 0.15 to 0.4 of it, and some lie between.", "The hybrid's gaps of these glasses can miss those of real films by about 2 eV either way. Silica's is 9.9 eV against a measured 8.9 (Afanas'ev and Stesmans, 2000), and MgO's barriers on GaN are 2.3 eV for holes and 0.1 for electrons, against a measured 1.2 and 2.8 (Supardan and colleagues, 2019)."], "quench_ps": 13.8, "partly_crystallised": false, "density_g_cm3": 3.901, "optical_permittivity_zz": 3.409, "gap_ev": {"r2scan": 4.261, "hse06": 5.248, "dielectric_dependent_pbe0": 6.39, "dielectric_dependent_pbe0_with_vibrations": 6.222}, "cations": {"Mg": {"anions_around": 4.657, "median_bond_angstrom": 2.032}, "Zr": {"anions_around": 6.267, "median_bond_angstrom": 2.125}}, "largest_force_left_ev_angstrom": 0.058, "structure_from_learned_potential": {"lattice_angstrom": [[11.186, 0.0, 0.0], [0.0, 11.186, 0.0], [0.0, 0.0, 11.186]], "sites_fractional": [["Mg", 0.9555, 0.7489, 0.396], ["O", 0.4129, 0.2722, 0.7149], ["O", 0.4466, 0.1034, 0.5652], ["O", 0.2519, 0.1279, 0.1216], ["O", 0.7215, 0.7261, 0.6533], ["O", 0.0731, 0.8827, 0.4163], ["Mg", 0.7969, 0.0872, 0.7889], ["Mg", 0.838, 0.2184, 0.3092], ["O", 0.6447, 0.9245, 0.1196], ["Zr", 0.17, 0.5889, 0.2866], ["O", 0.0802, 0.9517, 0.0028], ["O", 0.4984, 0.7335, 0.7948], ["Mg", 0.378, 0.0365, 0.2347], ["Zr", 0.4312, 0.2515, 0.0285], ["Zr", 0.6731, 0.756, 0.4719], ["O", 0.0129, 0.1591, 0.2411], ["O", 0.7334, 0.2153, 0.1622], ["Zr", 0.4559, 0.5046, 0.1945], ["Zr", 0.5889, 0.1694, 0.4618], ["O", 0.1207, 0.4247, 0.7719], ["Mg", 0.9832, 0.0169, 0.3551], ["Mg", 0.7878, 0.0028, 0.5278], ["O", 0.2089, 0.7013, 0.4282], ["O", 0.1671, 0.9908, 0.6124], ["Mg", 0.9522, 0.4781, 0.1429], ["Mg", 0.9695, 0.0596, 0.0898], ["O", 0.6609, 0.4896, 0.6271], ["O", 0.3418, 0.8838, 0.959], ["O", 0.9892, 0.6846, 0.5627], ["O", 0.5013, 0.3409, 0.4855], ["O", 0.8896, 0.797, 0.9718], ["O", 0.2676, 0.6239, 0.9086], ["Zr", 0.4314, 0.9088, 0.5458], ["O", 0.9253, 0.424, 0.5721], ["Mg", 0.5005, 0.9657, 0.9822], ["Mg", 0.6233, 0.0898, 0.2038], ["O", 0.5135, 0.4836, 0.8265], ["O", 0.289, 0.584, 0.1488], ["O", 0.6131, 0.4945, 0.2909], ["Mg", 0.6549, 0.446, 0.4554], ["Mg", 0.2081, 0.4835, 0.0334], ["O", 0.8236, 0.8573, 0.435], ["Mg", 0.7611, 0.9194, 0.9883], ["O", 0.7858, 0.531, 0.0955], ["O", 0.6205, 0.92, 0.5538], ["O", 0.8113, 0.3532, 0.924], ["Mg", 0.9406, 0.3783, 0.811], ["Mg", 0.949, 0.4712, 0.4005], ["O", 0.4999, 0.1237, 0.3234], ["O", 0.8475, 0.0717, 0.9616], ["Mg", 0.7572, 0.601, 0.2585], ["Mg", 0.2965, 0.7619, 0.085], ["Mg", 0.7113, 0.3842, 0.1895], ["Mg", 0.3445, 0.8188, 0.7966], ["O", 0.3308, 0.4823, 0.5948], ["Mg", 0.0139, 0.8226, 0.1046], ["O", 0.4979, 0.6461, 0.0824], ["O", 0.7299, 0.289, 0.4421], ["Mg", 0.2311, 0.0306, 0.9636], ["Mg", 0.8307, 0.2647, 0.5803], ["Mg", 0.491, 0.4162, 0.6635], ["O", 0.0381, 0.5645, 0.9937], ["Mg", 0.9943, 0.8909, 0.8602], ["O", 0.6431, 0.982, 0.8576], ["O", 0.5889, 0.2381, 0.9015], ["O", 0.9199, 0.9765, 0.7199], ["O", 0.3812, 0.8588, 0.2105], ["O", 0.3607, 0.3433, 0.189], ["O", 0.3617, 0.5302, 0.3582], ["O", 0.6845, 0.14, 0.6461], ["O", 0.2862, 0.3493, 0.9535], ["O", 0.4851, 0.098, 0.0953], ["O", 0.103, 0.7753, 0.7677], ["O", 0.6728, 0.7517, 0.2864], ["O", 0.4923, 0.7403, 0.4806], ["Zr", 0.1741, 0.2499, 0.2225], ["Mg", 0.2666, 0.1094, 0.5141], ["O", 0.4459, 0.9532, 0.7271], ["Zr", 0.8461, 0.5886, 0.6271], ["Zr", 0.0374, 0.1072, 0.6685], ["Zr", 0.1066, 0.6051, 0.8328], ["O", 0.1168, 0.416, 0.1713], ["O", 0.3715, 0.133, 0.8872], ["Zr", 0.1318, 0.8138, 0.5776], ["Zr", 0.659, 0.4458, 0.933], ["O", 0.1492, 0.7572, 0.1924], ["O", 0.1773, 0.2443, 0.6119], ["O", 0.9196, 0.9314, 0.2062], ["O", 0.3067, 0.783, 0.6227], ["O", 0.2522, 0.2211, 0.3796], ["O", 0.9249, 0.561, 0.787], ["O", 0.9795, 0.6096, 0.2852], ["O", 0.1365, 0.4481, 0.4218], ["Mg", 0.7619, 0.9056, 0.2681], ["Mg", 0.1038, 0.406, 0.5928], ["O", 0.3189, 0.9666, 0.4173], ["O", 0.9104, 0.2266, 0.7312], ["Zr", 0.2504, 0.2697, 0.7943], ["O", 0.9319, 0.1187, 0.504], ["Mg", 0.6102, 0.8576, 0.7385], ["O", 0.1372, 0.1355, 0.8281], ["Mg", 0.6087, 0.6149, 0.7401], ["Mg", 0.2318, 0.8467, 0.3216], ["Mg", 0.4443, 0.6199, 0.9148], ["Mg", 0.8571, 0.6277, 0.9558], ["O", 0.728, 0.0644, 0.3592], ["O", 0.7838, 0.598, 0.4426], ["O", 0.5582, 0.3926, 0.0786], ["O", 0.8689, 0.3906, 0.2732], ["Mg", 0.3515, 0.6407, 0.5125], ["Zr", 0.3275, 0.3797, 0.4471], ["O", 0.7074, 0.6038, 0.8788], ["Mg", 0.7448, 0.2054, 0.9931], ["Mg", 0.5405, 0.7901, 0.1797], ["Zr", 0.5126, 0.1253, 0.7527]]}, "structure_after_r2scan": {"lattice_angstrom": [[11.095, 0.027, 0.278], [0.027, 11.015, -0.112], [0.278, -0.112, 11.36]], "sites_fractional": [["Mg", 0.9793, 0.7562, 0.3891], ["O", 0.3993, 0.2541, 0.7157], ["O", 0.4644, 0.0812, 0.5641], ["O", 0.227, 0.165, 0.1152], ["O", 0.734, 0.6941, 0.6637], ["O", 0.0873, 0.8909, 0.424], ["Mg", 0.7756, 0.1051, 0.8011], ["Mg", 0.8273, 0.2269, 0.2933], ["O", 0.6487, 0.9453, 0.1482], ["Zr", 0.1948, 0.5773, 0.2863], ["O", 0.0565, 0.9287, 0.9972], ["O", 0.515, 0.7488, 0.8099], ["Mg", 0.3507, 0.0845, 0.2337], ["Zr", 0.396, 0.2621, 0.0304], ["Zr", 0.6966, 0.745, 0.4853], ["O", 0.9879, 0.1419, 0.2446], ["O", 0.7132, 0.2461, 0.1662], ["Zr", 0.4725, 0.5103, 0.1769], ["Zr", 0.6017, 0.1755, 0.4694], ["O", 0.1201, 0.4239, 0.7688], ["Mg", 0.977, 0.0107, 0.3683], ["Mg", 0.7952, 0.9929, 0.5684], ["O", 0.2216, 0.6877, 0.4292], ["O", 0.1557, 0.9796, 0.634], ["Mg", 0.9832, 0.5231, 0.1464], ["Mg", 0.9522, 0.0366, 0.0975], ["O", 0.7658, 0.4247, 0.7003], ["O", 0.3226, 0.8875, 0.9704], ["O", 0.9975, 0.6926, 0.5611], ["O", 0.5192, 0.3529, 0.4839], ["O", 0.811, 0.8072, 0.9096], ["O", 0.2904, 0.6267, 0.8917], ["Zr", 0.4461, 0.8748, 0.5884], ["O", 0.9605, 0.424, 0.5496], ["Mg", 0.464, 0.9908, 0.969], ["Mg", 0.6055, 0.1149, 0.2095], ["O", 0.5131, 0.4835, 0.755], ["O", 0.3153, 0.5993, 0.1376], ["O", 0.6374, 0.4948, 0.2486], ["Mg", 0.6561, 0.4492, 0.4135], ["Mg", 0.2291, 0.5098, 0.0203], ["O", 0.834, 0.8621, 0.4409], ["Mg", 0.7292, 0.9397, 0.9953], ["O", 0.8306, 0.5916, 0.1081], ["O", 0.6345, 0.895, 0.5871], ["O", 0.8059, 0.3768, 0.957], ["Mg", 0.9302, 0.3837, 0.8204], ["Mg", 0.9217, 0.4689, 0.3886], ["O", 0.4803, 0.1723, 0.3382], ["O", 0.8353, 0.0769, 0.9743], ["Mg", 0.6925, 0.6549, 0.1894], ["Mg", 0.2997, 0.7814, 0.1016], ["Mg", 0.7697, 0.4156, 0.1376], ["Mg", 0.3416, 0.7938, 0.82], ["O", 0.3038, 0.4445, 0.551], ["Mg", 0.0284, 0.7944, 0.1082], ["O", 0.5334, 0.68, 0.1118], ["O", 0.7511, 0.3037, 0.44], ["Mg", 0.2046, 0.0281, 0.959], ["Mg", 0.8333, 0.2833, 0.5907], ["Mg", 0.4386, 0.3964, 0.6364], ["O", 0.0635, 0.6182, 0.0032], ["Mg", 0.9642, 0.8858, 0.8528], ["O", 0.6209, 0.9875, 0.8619], ["O", 0.6216, 0.227, 0.8696], ["O", 0.8871, 0.9777, 0.7219], ["O", 0.3655, 0.901, 0.2219], ["O", 0.3749, 0.3423, 0.2023], ["O", 0.3851, 0.5226, 0.3434], ["O", 0.6821, 0.1414, 0.6372], ["O", 0.2689, 0.3549, 0.9444], ["O", 0.475, 0.114, 0.0993], ["O", 0.0943, 0.7752, 0.7687], ["O", 0.6476, 0.7718, 0.3157], ["O", 0.5197, 0.6843, 0.5333], ["Zr", 0.1244, 0.2695, 0.2347], ["Mg", 0.2691, 0.0826, 0.5229], ["O", 0.408, 0.9544, 0.7429], ["Zr", 0.8751, 0.5748, 0.6347], ["Zr", 0.0246, 0.1047, 0.6703], ["Zr", 0.1183, 0.6119, 0.8327], ["O", 0.1371, 0.434, 0.1519], ["O", 0.3689, 0.1314, 0.8981], ["Zr", 0.1485, 0.8069, 0.5811], ["Zr", 0.6522, 0.4139, 0.8446], ["O", 0.1587, 0.7551, 0.2089], ["O", 0.1684, 0.2225, 0.6157], ["O", 0.9204, 0.9003, 0.2139], ["O", 0.3103, 0.7427, 0.6448], ["O", 0.2435, 0.1762, 0.3607], ["O", 0.9317, 0.5697, 0.803], ["O", 0.0095, 0.5997, 0.3072], ["O", 0.1675, 0.3973, 0.3729], ["Mg", 0.7572, 0.9147, 0.2824], ["Mg", 0.1337, 0.3902, 0.5635], ["O", 0.3253, 0.9125, 0.4728], ["O", 0.903, 0.2287, 0.7432], ["Zr", 0.2302, 0.2651, 0.794], ["O", 0.9306, 0.1116, 0.5171], ["Mg", 0.6789, 0.8245, 0.7884], ["O", 0.1218, 0.1315, 0.8381], ["Mg", 0.5686, 0.6317, 0.6938], ["Mg", 0.2393, 0.8484, 0.337], ["Mg", 0.4941, 0.6213, 0.93], ["Mg", 0.8248, 0.6331, 0.9413], ["O", 0.7133, 0.0765, 0.356], ["O", 0.7786, 0.5738, 0.4598], ["O", 0.5022, 0.4235, 0.0139], ["O", 0.9149, 0.378, 0.2394], ["Mg", 0.3557, 0.6119, 0.5063], ["Zr", 0.3575, 0.3346, 0.3857], ["O", 0.6664, 0.5809, 0.9042], ["Mg", 0.7388, 0.2189, 0.0026], ["Mg", 0.5257, 0.8352, 0.2089], ["Zr", 0.5077, 0.1106, 0.7463]]}, "run_times": ["r²SCAN and HSE06 on the channel's crystal in our DFT code (4 atoms): 11 s on 16 vCPUs (Intel Xeon).", "melt, quench and vibrations of the glass with PET-MAD, 6 runs (115 atoms): 1,404 to 2,401 s each on 4 vCPUs (AMD EPYC, Intel Xeon).", "r²SCAN relaxation of the glass in our DFT code, 6 runs (115 atoms): 132 to 711 s each on 16 vCPUs (AMD EPYC, Intel Xeon).", "levels of the glass in our DFT code, once with HSE06 and twice with dielectric-dependent PBE0, 6 runs (115 atoms): 248 to 459 s each on 16 vCPUs (AMD EPYC, Intel Xeon).", "melt and quench of the insulator on the channel with PET-MAD, 10 runs (299 atoms): 1,147 to 2,845 s each on 16 vCPUs (AMD EPYC).", "r²SCAN relaxation of the stack in our DFT code, 10 runs (389 atoms): 342 to 2,267 s each on 16 vCPUs (AMD EPYC, Intel Xeon)."]}